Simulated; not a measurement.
{"formula": "CrPt9Ga2", "space_group": "P4/mmm", "property": "magnetocrystalline anisotropy and orbital moments", "method": {"name": "r²SCAN with spin–orbit coupling, in the projected form, by second variation, summed by tetrahedra", "program": "dft", "known_error": "On 20 ferromagnetic metals in our tests, given their measured structures and orders, it had the measured easy direction for 16 and the anisotropy constant within a factor of two for 10, but another order can reverse its sign. r²SCAN has no unique form for spins that can tilt. On 60 random magnets with small cells, in the DFT code but with smearing, older PAW data and coarser k-meshes, the spin–orbit part in its multicollinear form, which we trust less, differed from the projected form's by a median of 21%, and had the other sign for 6. In the projected form, second variation came within 10% of self-consistent runs for 56 of the 58 of those that had both."}, "notes": ["These values belong to the calculated collinear order, which may well not be the real one, and another order would have others.", "With so heavy an element, second variation can be a third off a self-consistent result.", "The anisotropy is for 0 K, and includes the dipolar energy. We haven't tested the orbital moments against measurements.", "An element's sites are numbered as they come in the structure.", "The remaining notes are on the crystal's structure and ground state.", "r²SCAN puts the magnetic metals Cr, Fe and Co too low in energy beside many of their compounds, so one that has been made can seem unstable, most of all where that element is among its competing phases.", "r²SCAN can give a metal moments that are too large, or that the real one lacks, and can choose the wrong order."], "caution": "Some of these results are doubtful; see the notes after them.", "values": {"anisotropy_constant_MJ_per_m3": 0.26, "anisotropy_energy_meV_per_magnetic_atom": 0.29, "easy_axis": "c", "direction_is_clear_of_the_k_point_error": false, "spin_magnetisation_T": 0.18, "orbital_moments_μB": {"spins along c": {"Cr": 0.109, "Pt1": -0.037, "Pt2": 0.013, "Pt3": 0.01, "Pt4": 0.036, "Ga": 0.002}, "spins along [110]": {"Cr": 0.137, "Pt1": -0.033, "Pt2": 0.015, "Pt3": 0.014, "Pt4": 0.041, "Ga": 0.002}}}, "structure": {"cell": {"a": 3.912, "c": 11.678}, "sites": [["Cr", "1a", 0, 0, 0], ["Pt", "1c", 0.5, 0.5, 0], ["Pt", "2e", 0, 0.5, 0.5], ["Pt", "2h", 0.5, 0.5, 0.3328], ["Pt", "4i", 0, 0.5, 0.1654], ["Ga", "2g", 0, 0, 0.3344]], "relaxed_in": "r²SCAN", "starting_structure": "a calculated one from the Alexandria database"}, "ground_state": {"method": "r²SCAN", "program": "dft", "energy_above_hull_meV_per_atom": 20, "magnetic_order": "ferromagnetic", "kind_of_order_is_decided_in_this_method": false}, "notes_on_the_results": {"notes": ["Spin–orbit coupling is added to the collinear state by second variation. In r²SCAN the spin moments within atomic spheres are Cr 3.06, Pt1 0.03, Pt2 −0.05, Pt3 −0.06, Pt4 −0.03 μB.", "The easy axis comes out as c. Spins at right angles to it, along [110], cost 0.286 meV per magnetic atom more, so K = 0.257 MJ/m³, to within about 0.170 from the k-points and how they are summed. K is too near its error, so which direction is easier isn't settled.", "In meV per magnetic atom, the energy along [110] less that along c is made of +0.71 from spin–orbit coupling in second variation with smearing, −0.38 from removing the smearing and −0.04 from the dipolar fields between the atoms (without a sample's shape). Half the change in each element's spin–orbit energy is Cr +0.31, Pt +1.78, Ga +0.01. That splits what two elements cause together equally between them, and would add up to the first part if second order were exact. Here the shares add up to +2.10, which is far from it, so they are at best a rough guide to which element causes the anisotropy.", "Orbital moments are means over a site's atoms, projected on orthogonalised (Löwdin) atomic orbitals, in second variation, and positive where parallel to the atom's spin.", "The anisotropy field 2|K|/M would be 3.53 T and the hardness 3.11, but no field, magnetic hardness or energy product is given as a value, since K's sign isn't settled.", "The dipolar part is summed over the spin density of the run without spin–orbit coupling. It leaves out each atom's field on itself, taking an atom to be all the points that lie nearest to it.", "In its projected form, r²SCAN sees the spin density only along the direction that is being tested, so a tilt of the spins away from that direction has no exchange field.", "By the DFT code's own check, second variation's spin–orbit part may be off even in sign, through terms of higher order in the coupling or too coarse a k-mesh.", "By the DFT code's own check, the state without spin–orbit coupling may be unstable. No lower one was sought, and it could have another anisotropy.", "The finest k-mesh has 5,400 points. The directions' energies are summed on it by tetrahedra, which have no smearing but converge more slowly with the k-mesh. The density, the spin and orbital moments and the elements' shares have a Gaussian smearing of 0.1 eV. The PAW data and the cutoff, of 627 eV, are the defaults of the DFT code.", "The remaining notes are on the crystal's structure and ground state.", "The magnetic order is undecided, since the lowest states are too close to rank with confidence."]}, "run_times": {"this_property": ["r²SCAN single point (12 atoms, 200 k-points, spin-polarised): 38 s on 4 vCPUs (Intel Xeon).", "NumPy and SciPy, dipolar sum over the spin density: 7 s on 4 vCPUs (Intel Xeon).", "r²SCAN single point with force-theorem magnetic anisotropy, continued from the converged state, 2 runs (12 atoms, 200 k-points, spin-polarised): 4.6 min (1,600-point k-mesh for the non-self-consistent bands) and 11 min (5,400-point k-mesh for the non-self-consistent bands) on 4 vCPUs (Intel Xeon).", "Together these used 66 vCPU-minutes."]}}